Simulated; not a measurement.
{"formula": "Y2ScPdO", "space_group": "P4/mmm", "property": "relaxed structure and formation energy", "method": {"name": "r²SCAN", "program": "dft", "known_error": "On compounds other than oxides and halides in our tests, it missed measured formation enthalpies by 0.06 eV per atom and volumes by 1.6% on average. Its competing phases and elements may have used any of our builds. Put on one zero, their energies agreed within 0.13 meV per atom in nine of ten, but about one magnetic run in fifty ended in another state."}, "notes": ["A learned potential took the relaxation's first steps, and DFT finished it. No distortion of lower symmetry was looked for, except any that an order of spins or orbitals brings, so the crystal may be unstable against one.", "The hull is built from a list of measured and predicted phases of these elements, in the same method. Most of those were relaxed by a learned potential and then loosely by DFT, which in a few left the potential's cell as it was.", "In our tests the cohesive energies of 22 transition metals missed by 0.4 eV per atom on average, and a compound carries its elements' errors in proportion.", "The states at the Fermi level are averaged over about 0.1 eV.", "Our list of phases has no other structure of this formula, so none was compared."], "values": {"formation_energy_eV_per_atom": -1.566, "energy_above_hull_meV_per_atom": 119, "cohesive_energy_eV_per_atom": 5.41, "band_gap_eV": 0.0, "states_at_fermi_level_per_eV_per_atom": 0.57, "unenhanced_sommerfeld_coefficient_mJ_per_K2_per_mol_of_atoms": 1.34, "density_g_per_cm3": 5.96, "volume_Å3_per_atom": 19.24, "magnetic_order": "none", "dimensions_of_bonding": 3, "is_polar": false, "nearest_neighbours_Å": {"Sc–O": 2.09, "Y–O": 2.4, "Y–Pd": 3.18}, "neighbours": {"Y": "2 O at 2.40 Å (180° apart), 4 Sc at 3.18 Å, 4 Pd at 3.18 Å and 4 Y at 3.39 Å", "Sc": "2 O at 2.09 Å (180° apart), 8 Y at 3.18 Å and 4 Pd at 3.39 Å", "Pd": "8 Y at 3.18 Å and 4 Sc at 3.39 Å [cuboctahedron]", "O": "2 Sc at 2.09 Å (180° apart) and 4 Y at 2.40 Å [OSc₂Y₄ octahedron]"}, "lowest_mixture_of_other_formulas": [{"formula": "YScPd", "space_group": "Pnma", "share_of_atoms": 0.343, "formation_energy_eV_per_atom": -0.655, "structure_is_by_analogy": true}, {"formula": "Y2O3", "space_group": "Ia-3", "share_of_atoms": 0.286, "formation_energy_eV_per_atom": -3.871, "structure_is_from": "the Materials Project"}, {"formula": "Y3Pd", "space_group": "Pnma", "share_of_atoms": 0.229, "formation_energy_eV_per_atom": -0.481, "structure_is_from": "the Materials Project"}, {"formula": "Sc3PdO", "space_group": "I4/mcm", "share_of_atoms": 0.143, "formation_energy_eV_per_atom": -1.711, "structure_is_by_analogy": true}], "energy_above_that_mixture_meV_per_atom": 119}, "structure": {"cell": {"a": 4.8, "c": 4.176}, "sites": [["Y", "2e", 0, 0.5, 0.5], ["Sc", "1a", 0, 0, 0], ["Pd", "1c", 0.5, 0.5, 0], ["O", "1b", 0, 0, 0.5]], "relaxed_in": "r²SCAN", "before_relaxation": {"source": "a calculated one from the Alexandria database", "space_group": "P4/mmm", "cell": {"a": 4.826, "c": 4.207}, "sites": [["Y", "2e", 0, 0.5, 0.5], ["Sc", "1a", 0, 0, 0], ["Pd", "1c", 0.5, 0.5, 0], ["O", "1b", 0, 0, 0.5]]}}, "notes_on_the_results": {"notes": ["The formation energy is relative to hcp Y (ferromagnetic in r²SCAN, unlike the real metal; the moments lower that metal by about 40 meV per Y atom), hcp Sc (ferromagnetic in r²SCAN, unlike the real metal; the moments lower that metal by about 40 meV per Sc atom), fcc Pd (ferromagnetic in r²SCAN, unlike the real metal; the moments lower that metal by about 10 meV per Pd atom) and O₂ molecules.", "No lower state came from starting with parallel or opposed spins."]}, "run_times": {"relaxation_and_ground_state": ["The learned potential PET-MAD, first guess at the structure, which DFT may not use (5 atoms): 14 s on 4 vCPUs (AMD EPYC).", "r²SCAN single point, 12 runs: from 5 s (5 atoms, 320 k-points, light settings) to 25 s (10 atoms, 160 k-points, spin-polarised, light settings) on 4 vCPUs, summing to 2.3 min.", "r²SCAN relaxation (5 atoms, 384 k-points, 5 steps): 15 s on 4 vCPUs (Intel Xeon).", "r²SCAN single point with band energies (5 atoms, 432 k-points, bands at 228 k-points): 9 s on 4 vCPUs (AMD EPYC).", "Together these used 12 vCPU-minutes."]}}